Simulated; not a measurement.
{"formula": "C6H15ClN2S", "space_group": "P-1", "property": "spin–orbit splittings at the band edges", "method": {"name": "r²SCAN with spin–orbit coupling", "program": "dft", "known_error": "In our tests on 11 semiconductors with no atom heavier than tellurium, r²SCAN's split-off energies were typically 5% under the measured ones (in Carrier and Wei, arXiv:cond-mat/0403409), while its gaps are usually too narrow, and its spin splittings have had only one test against measurement (Sakano et al., arXiv:1205.3005)."}, "notes": ["The bands, and so the gap, were made self-consistent with spin–orbit coupling, with no atom moved.", "The crystal has an inversion, which with time reversal keeps every level twofold, so no band's spins are split.", "Coordinates of k are in the reciprocal axes of the conventional cell.", "The remaining notes are on the crystal's structure and ground state.", "In a crystal of molecules, the gap in r²SCAN+rVV10 was typically 35 to 45% narrower than by G₀W₀ in our tests."], "structure": {"cell": {"a": 5.93, "b": 7.454, "c": 10.591, "alpha": 80.59, "beta": 79.86, "gamma": 88.17}, "sites": [["C", "2i", 0.0992, 0.0983, 0.3098], ["C", "2i", 0.1109, 0.264, 0.6155], ["C", "2i", 0.2073, 0.6136, 0.2434], ["C", "2i", 0.2271, 0.9291, 0.2763], ["C", "2i", 0.2431, 0.7534, 0.7624], ["C", "2i", 0.3468, 0.6874, 0.8805], ["H", "2i", 0.0147, 0.9264, 0.5965], ["H", "2i", 0.0169, 0.184, 0.8109], ["H", "2i", 0.0334, 0.1672, 0.1172], ["H", "2i", 0.0293, 0.2978, 0.53], ["H", "2i", 0.0957, 0.5182, 0.2166], ["H", "2i", 0.2081, 0.3794, 0.6282], ["H", "2i", 0.2273, 0.1966, 0.3183], ["H", "2i", 0.2245, 0.1473, 0.6069], ["H", "2i", 0.2726, 0.5543, 0.3311], ["H", "2i", 0.2884, 0.7702, 0.956], ["H", "2i", 0.2961, 0.5454, 0.9167], ["H", "2i", 0.3279, 0.8785, 0.3517], ["H", "2i", 0.3513, 0.6523, 0.1653], ["H", "2i", 0.3419, 0.9554, 0.1826], ["H", "2i", 0.5329, 0.691, 0.8581], ["N", "2i", 0.0382, 0.8292, 0.7869], ["N", "2i", 0.0711, 0.7789, 0.2683], ["S", "2i", 0.3752, 0.7268, 0.6123], ["Cl", "2i", 0.241, 0.1824, 0.9306]], "relaxed_in": "r²SCAN+rVV10", "starting_structure": "a measured one from the Crystallography Open Database"}, "values": {"r²SCAN_gap_without_the_coupling_eV": 3.54, "r²SCAN_gap_with_the_coupling_eV": 3.54, "valence_top_at": "near k = (0.25, 0.33, 0.08)", "conduction_bottom_at": "Γ", "valence_spin_splitting_meV": 0, "valence_spin_splitting_coefficient_α_eV_Å": 0, "conduction_spin_splitting_meV": 0, "conduction_spin_splitting_coefficient_α_eV_Å": 0}, "ground_state": {"method": "r²SCAN+rVV10", "program": "dft", "energy_above_hull_meV_per_atom": 117, "magnetic_order": "none"}, "notes_on_the_results": {"notes": ["Without the coupling, neither edge is a threefold level that lies clear of the other bands, so no split-off energy is given.", "The remaining notes are on the crystal's structure and ground state.", "Its volume ends 7% smaller than in the measured structure from which it began. The calculation leaves out thermal and zero-point expansion."]}, "run_times": {"this_property": ["r²SCAN single point, 2 runs (50 atoms): 7 s (24 k-points) and 12 s (90 k-points) on 16 vCPUs (AMD EPYC).", "r²SCAN single point with band energies, 2 runs (50 atoms, 24 k-points): 8 s (bands at 45 k-points) and 15 s (bands at 113 k-points) on 16 vCPUs (AMD EPYC).", "r²SCAN+SOC single point with band energies (50 atoms, 24 k-points, with a search for the band edges over many further k-points): 16 s on 16 vCPUs (AMD EPYC).", "Together these used 15 vCPU-minutes."]}}